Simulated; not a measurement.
{"formula": "Nb2W3Mo4", "space_group": "P-3m1", "property": "electric field gradients and quadrupole couplings", "method": {"name": "r²SCAN", "program": "dft", "known_error": "In our tests on 74 crystals, 83 quadrupole couplings of various elements lay typically 10% from the measured ones, and within 25% four times in five, though small ones can be far off."}, "notes": ["Spin–orbit coupling is left out, which can move the gradients at and beside W. In our tests it moved some heavy elements' by next to nothing, and Bi's in Bi₂Se₃ by over half."], "caution": "Some of these results are doubtful; see the notes after them.", "values": {"sites": null}, "structure": {"cell": {"a": 4.495, "c": 8.309}, "sites": [["Nb", "2d", "1/3", "2/3", 0.2211], ["W", "1a", 0, 0, 0], ["W", "2d", "1/3", "2/3", 0.559], ["Mo", "2c", 0, 0, 0.3368], ["Mo", "2d", "1/3", "2/3", 0.8881]], "relaxed_in": "r²SCAN", "starting_structure": "a calculated one from the Alexandria database"}, "ground_state": {"method": "r²SCAN", "program": "dft", "energy_above_hull_meV_per_atom": 0, "magnetic_order": "none"}, "notes_on_the_results": {"notes": ["The gradients are for atoms at rest. Vzz is the tensor's principal value of largest size, in 10²¹ V/m², and η its asymmetry. C_Q is the size of eQVzz/h, for ⁹³Nb, which has spin 9/2 and Q = −320 mb (Stone, IAEA, INDC(NDS)-0833, 2021). A site's number counts its element's sites in the structure's order. None is given as a value, since a gradient at Nb didn't settle.", "The gradient at Nb didn't settle, since its Vzz of about −0.35 changes by 0.11 on a coarser mesh of k-points.", "Vzz at other sites: W1 +1.17, W2 +3.11, Mo1 −0.72, Mo2 +0.30. Vzz at Mo2 is unsure, since it changes much with the k-points.", "At another element's site that isn't called unsure, a coarser mesh of k-points may change the gradient by up to a quarter, or by 0.04 × 10²¹ V/m² where it is small."]}, "run_times": {"this_property": ["r²SCAN single point with electric field gradients, 2 runs (9 atoms): 10 s (1,536 k-points) and 14 s (3,240 k-points) on 16 vCPUs (AMD EPYC)."]}}